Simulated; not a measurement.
{"formula": "Ba5Eu", "space_group": "Cmmm", "property": "Bader charges", "method": {"name": "r²SCAN, with Bader's analysis of the density", "program": "our DFT code", "known_error": "In our tests on over 100 crystals, our DFT code's and VASP's mean charges of an element differed by 0.01 e in the median, and by about 0.3 e at most, in perchlorates, where our DFT code's match a calculation with all the electrons."}, "notes": ["Sites are numbered by element in the order of the structure's list, and are given only where an element's atoms differ by 0.05 e or more.", "A Bader charge is not an oxidation state: in a salt it's usually smaller, and in an alloy it also counts how the atoms share the space.", "Our own script averages the atoms' charges, and gives any maximum of the density on a bond between two like atoms of a non-metal or metalloid to those atoms.", "Electrons between the atoms, as in an electride, count as an atom's unless the density has a maximum there.", "The remaining notes are on the crystal's structure and ground state.", "r²SCAN puts Eu's filled 4f levels too high, which narrows the gap of a compound of divalent Eu or closes it, and its volume can be 5% too small.", "r²SCAN can choose the wrong magnetic order in a metal."], "structure": {"cell": {"a": 7.09, "b": 21.711, "c": 4.912}, "sites": [["Ba", "2a", 0, 0, 0], ["Ba", "4i", 0, 0.3494, 0], ["Ba", "4j", 0, 0.1726, 0.5], ["Eu", "2c", 0.5, 0, 0.5]], "relaxed_in": "r²SCAN", "starting_structure": "a calculated one from the Alexandria database"}, "values": {"mean_charges_e": {"Ba": 0.21, "Eu": -1.03}, "charges_of_unlike_sites_e": {"Ba1": 0.53, "Ba2": 0.13, "Ba3": 0.12}, "mean_basin_volumes_Å3": {"Ba": 59.8, "Eu": 79.0}}, "ground_state": {"method": "r²SCAN", "program": "our DFT code", "energy_above_hull_meV_per_atom": 0, "magnetic_order": "ferromagnetic"}, "run_times": {"this_property": ["Our DFT code, r²SCAN single point with Bader charges (6 atoms, 240 k-points, spin-polarised): 70 s on 16 vCPUs (Intel Xeon)."]}}